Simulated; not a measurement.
{"step": "CH3CH(CH3)NCHCO* → CH3CH(CH3)NCH* + CO*", "face": "Ni(111)", "about": "Part of a network of reactions for the thermal atomic layer deposition of Ni on itself. The slab was cut from the crystal at rev-vdW-DF2's lattice (a = 3.497 Å), and is 6.1 Å thick, with its lowest 50% of atoms held. It's a magnet in rev-vdW-DF2, with up to 0.7 μB on an atom, and the learned potentials that proposed its structures take no spin. In rev-vdW-DF2's tests of this slab with Cl, CO and an adatom, a finer k-mesh than the energies' moved an energy of adsorption by up to 0.01 eV (0.8%), a wider cell (where the site was the same) by 0.007 eV (0.4%), and more held layers by 0.01 eV (0.6%), where the percentages are of those energies' mean size. r²SCAN+rVV10 makes the clean slab a stronger magnet than rev-vdW-DF2 does (0.81 μB an atom against 0.65), and can stand apart on it: counted from CH₄ and H₂, it puts a C atom 0.48 eV higher, against at most 0.13 on the pure metals without spin.", "method": "Plane-wave PAW DFT in our DFT code. rev-vdW-DF2 made the structures and vibrations, from starts that learned potentials proposed, and r²SCAN+rVV10, optB88-vdW and RPBE are single points on those structures. optB88-vdW is close kin to rev-vdW-DF2, so their agreement shows little, and RPBE has no dispersion, so it binds large fragments too weakly. A star marks what is adsorbed. Each fragment is alone in its cell on a clean face, where a film that grows is crowded and rough. Energies are electronic, with no zero-point energy unless they say so. The slab is Ni64, with its lowest 32 atoms held, in a cell of 0.85 nm² by 25 Å, with a dipole correction. Its k-mesh is 2×2 shifted for structures and 3×3 shifted for energies, which are extrapolated from a Gaussian smearing of 0.2 eV. Each energy had a search for lower electronic states. rev-vdW-DF2's also tested for a magnet, and the other methods have spin only where it found one. Wavenumbers are with the slab held still, so by the reduced mass the stretch of a bond to one of its atoms is too low, by up to about half where that atom is much the lighter. Reactants and products are each at their lowest found, and apart, from runs that aren't among those timed here. Atoms count as bonded within 1.22 times the sum of their covalent radii plus 0.1 Å, and hollows of different stacking aren't told apart.", "search": "The learned potential PET-MAD began 18 scans and 40 guesses with the bonds half made, and refined the lowest, which it also tried at 24 other places. Another learned potential climbed from 32 copies of the lowest tops. DFT tried 3 of the lowest paths, and a lower one may exist. Moves between sites and conformers are taken to be faster than the step. One calculator jumped between all these structures, which is the likely cause of any warning on its trajectory's energy.", "known_errors": ["Against 15 barriers of small molecules on Ru, Rh, Ir and NiAl, derived from measurements (three are those of functionals that match molecular beams, one of them RPBE), the mean absolute error was 0.41 eV (46% of the mean size) in rev-vdW-DF2, 0.50 (55%) in r²SCAN+rVV10, 0.35 (39%) in optB88-vdW and 0.16 (18%) in RPBE. On average rev-vdW-DF2 put the 7 from the gas 0.56 eV (77%) too low, the 5 splittings on the surface 0.29 eV (31%) too low and the 3 recombinations 0.28 eV (22%) too high. In rev-vdW-DF2, 29 differences between them of over 0.2 eV (0.87 on average) were 58% off, and 86% had the right sign. So rev-vdW-DF2 missed our pass mark (0.2 eV and 25%, with differences under 50% off and 85% right in sign). RPBE met it. Trends between faces are barely tested. No measured case had a halogen, a precursor or a large ligand, or was on Mo or a silicide.", "A random 162 steps were searched again on PET-MAD alone, about three times as hard and from another seed. In rev-vdW-DF2 its top was over 0.1 eV lower (about 14% of a typical barrier) in 24, and that much higher in 11. Only 10 of the lower ones were converged saddles that lead to the products, and those were at most 0.5 eV lower.", "As a test of the program alone, VASP made r²SCAN+rVV10 single points on the same structures for 1099 steps of smaller fragments without spin. Its barriers differed from our DFT code's by a mean 0.004 eV (0.6% of their mean size), and by at most 0.03."], "outcome": "The top is a saddle that was converged on DFT's forces, with a negative curvature along its mode. DFT relaxations from its two sides gave the structures before and after it. Those could stop at 0.05 eV/Å, so either may be a shelf and no true minimum.", "top_above_the_reactants_eV": {"rev-vdW-DF2": 0.36, "r²SCAN+rVV10": 0.43, "optB88-vdW": 0.46, "RPBE": 0.37, "range": "0.10 eV, 25% of their mean size (0.10 eV without RPBE)"}, "reaction_energy_eV": {"rev-vdW-DF2": -0.95, "r²SCAN+rVV10": -0.85, "optB88-vdW": -0.87, "RPBE": -1.04, "range": "0.19 eV, 20% of their mean size (0.10 eV without RPBE)", "signs": "agree"}, "rates": {"about": "By transition-state theory, at kT/h over the highest in free energy of the top and the two sides, with no tunnelling, diffusion or count of equivalent paths. Where two fragments meet, a constant is per site, and is to be multiplied by both coverages. The adsorbate's atoms vibrate harmonically on a rigid slab, with imaginary modes and those under 50 cm⁻¹ raised to that, which understates the entropy of what is loosely bound.", "°C": [200, 300, 400], "forward": {"rev-vdW-DF2_zero_point_change_to_the_top_eV": -0.05, "rev-vdW-DF2_prefactor_over_the_top_at_300_°C_per_s": "1.7e+13", "log10_rate_constant_per_s": {"rev-vdW-DF2": [9.9, 10.5, 11.0], "r²SCAN+rVV10": [9.2, 9.9, 10.5], "optB88-vdW": [8.8, 9.7, 10.3], "RPBE": [9.8, 10.5, 10.9], "range": [1.1, 0.8, 0.7], "range_without_RPBE": [1.1, 0.8, 0.7]}}, "backward": {"rev-vdW-DF2_zero_point_change_to_the_top_eV": -0.01, "rev-vdW-DF2_prefactor_over_the_top_at_300_°C_per_s": "4.0e+12", "log10_rate_constant_per_s": {"rev-vdW-DF2": [-1.3, 1.1, 2.8], "r²SCAN+rVV10": [-1.0, 1.4, 3.0], "optB88-vdW": [-1.5, 1.0, 2.7], "RPBE": [-2.3, 0.3, 2.1], "range": [1.3, 1.1, 0.9], "range_without_RPBE": [0.5, 0.4, 0.3]}}}, "in_rev-vdW-DF2": {"apart": {"CH3CH(CH3)NCHCO*": "N to 1 Ni; C to 3 Ni; O to 1 Ni", "CH3CH(CH3)NCH*": "C to 2 Ni; N to 2 Ni", "CO*": "C to 3 Ni"}, "along_the_path": {"before": {"eV_against_the_top_on_the_structures_mesh": -0.32, "parting_C12–C14_Å": 1.46, "bonded": "N to 2 Ni; C to 1 Ni; C to 3 Ni; O to 1 Ni"}, "top": {"eV_against_the_top_on_the_structures_mesh": 0.0, "parting_C12–C14_Å": 1.67, "bonded": "N to 2 Ni; C to 2 Ni (×2)"}, "after": {"eV_against_the_top_on_the_structures_mesh": -1.26, "parting_C12–C14_Å": 2.79, "bonded": "N to 2 Ni; C to 2 Ni; C to 3 Ni"}}, "at_the_top": {"bonds_to_the_slab_Å": {"N11–Ni(s)": [1.92, 1.96], "C12–Ni(s)": [1.95, 2.28], "C14–Ni(s)": [1.95, 1.95]}, "own_bonds_Å": {"C1–C5": 1.52, "C5–C7": 1.53, "C5–N11": 1.49, "N11–C12": 1.37, "C12–C14": 1.67, "C14–O15": 1.22}, "bader_charge_e": -0.64, "bader_charges_e": {"C1": 0.02, "C5": 0.31, "C7": 0.02, "N11": -1.03, "C12": 0.26, "C14": 0.69, "O15": -1.05}, "work_function_eV": {"clean": 5.33, "with_it": 4.61}, "d_band_centre_of_the_bonded_atoms_when_clean_eV": -1.46, "moment_of_the_cell_μB": {"clean": 41.45, "with_it": 39.79}, "largest_move_of_a_slab_atom_Å": 0.16, "wavenumbers_cm-1": "364i 64 71 85 99 155 205 217 231 242 261 291 388 404 436 513 537 635 798 878 903 924 926 1065 1106 1143 1174 1231 1279 1339 1346 1365 1424 1429 1442 1450 1588 2831 2932 2939 2996 3003 3007 3016 3020", "structure_Å": "C1 0.00 0.00 3.48; H2 0.68 0.43 4.23; H3 -0.30 0.80 2.79; H4 -0.89 -0.36 4.01; C5 0.72 -1.12 2.74; H6 1.64 -0.70 2.28; C7 1.11 -2.29 3.63; H8 1.65 -3.05 3.06; H9 0.22 -2.76 4.08; H10 1.76 -1.93 4.44; N11 -0.07 -1.65 1.58; C12 -1.37 -2.04 1.74; H13 -1.95 -1.66 2.59; C14 -1.61 -3.69 1.58; O15 -1.99 -4.27 2.58; Ni(s) 0.58 -2.60 0.04; Ni(s) -0.78 -0.51 0.15; Ni(s) -2.13 -2.62 0.03; Ni(s) -0.80 -4.69 0.12"}}, "run_times": ["a search for a fragment's poses with the learned potential PET-MAD (79 atoms): 630 s on 16 vCPUs (AMD EPYC).", "a search for a step's saddles with the learned potential PET-MAD (79 atoms): 856 s on 16 vCPUs (AMD EPYC).", "rev-vdW-DF2 search for a saddle and its ends in our DFT code, with the learned potential PET-MAD choosing the steps (79 atoms): 1,863 s on 16 vCPUs (Intel Xeon).", "rev-vdW-DF2 relaxation of a slab in our DFT code (64 atoms): 78 s on 16 vCPUs (AMD EPYC).", "rev-vdW-DF2 single point on a slab in our DFT code, with a search for lower electronic states, 3 runs (64 to 79 atoms): 123 to 237 s each on 16 vCPUs (AMD EPYC).", "r²SCAN+rVV10 single point on a slab in our DFT code, with a search for lower electronic states, 2 runs (64 to 79 atoms): 777 to 859 s each on 16 vCPUs (AMD EPYC).", "optB88-vdW single point on a slab in our DFT code, with a search for lower electronic states, 2 runs (64 to 79 atoms): 209 to 463 s each on 16 vCPUs (AMD EPYC, Intel Xeon).", "RPBE single point on a slab in our DFT code, with a search for lower electronic states, 2 runs (64 to 79 atoms): 187 to 293 s each on 16 vCPUs (Intel Xeon).", "searches for saddles and their ends with a learned potential, and not DFT (79 atoms): 32 s on one shared H100.", "rev-vdW-DF2 force constants of an adsorbate by finite differences in our DFT code, 3 runs (79 atoms): 941 to 3,886 s each on 16 vCPUs (Intel Xeon)."]}